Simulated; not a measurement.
{"material": "amorphous Zr₇₅Lu₁₆Y₉ oxide", "family": "amorphous high-κ oxides", "design": {"base": "Zr", "second": "Lu", "second_percent": 16, "third": "Y", "third_percent": 9, "fourth": null, "fourth_percent": 0, "nitrogen": 0}, "nominal_atomic_percent": {"Lu": 5.57, "O": 65.22, "Y": 3.13, "Zr": 26.09}, "method": "One cell of this glass, which learned potentials quenched from the melt and DFT then relaxed. One cell's values scatter about the glass's. Springs kept the hot anions from pairing. So fast a quench leaves more disorder than a real glass has, and the composition may really crystallise or unmix. VASP then calculated the cells in r²SCAN+rVV10 at one k-point, without spin. A cell counts as relaxed if no force is over 0.15 eV/Å. A learned potential proposes how the ions follow a strain or a field, and directions in which it slides are pinned. That can leave one cell's modulus a fifth too high. The moduli are Voigt's averages, an upper bound. Neighbours are counted within 1.32 times the cation's usual distance to its three nearest anions, and their means are over the cations. The mean bond length averages each kind of bond's median. The formation energy is from the elements' crystals and molecules, whose runs had their own cutoff and k-meshes, with no correction. The electrons' responses are plain r²SCAN's. The spectrum is of independent electrons on a finer mesh, with the empty bands raised by HSE06's shift. Tauc's line is fitted where α is 30,000 to 200,000 per cm, and no gap is given where it ends well below the cells' lowest transitions. The index is at 633 nm, from ε∞ in a finite field, with that spectrum's dispersion.", "check_against_measurements": {"summary": "Against measurements on dense films and bulk glasses of oxides and oxynitrides, this method's mean error, and its root-mean-square error in a change, were: density 1% low and 5% (45 cases); Young's modulus 18% low and 21% (29 cases); index 1% high and 3% (34 cases); dielectric constant κ 3% low and 37% (76 cases); Tauc gap 13% low and 23% (31 cases, and 1 with no value). Over amorphous materials of all sorts, they were 1% high and 2% for 50 bond lengths, and 1% high and 13% for 53 coordination numbers. No formation energy or thermal conductivity was compared.", "properties": {"density": {"bar": "met", "least_change_taken_as_resolved": "12%"}, "Young's modulus": {"bar": "missed, with an error in a change of 21% (23% among films), against a bar of 11% and 64% for predicting no change", "least_change_taken_as_resolved": "26%"}, "refractive index": {"bar": "missed, with an error in a change of 4.1% among films, against a bar of 3.5% and 19% for predicting no change", "least_change_taken_as_resolved": "7%"}, "dielectric constant κ": {"bar": "missed, with an error in a change of 37% (45% among films), against a bar of 15% and 90% for predicting no change", "least_change_taken_as_resolved": "57%"}, "Tauc gap": {"bar": "missed, with an error in a change of 23%, against a bar of 9% and 39% for predicting no change", "least_change_taken_as_resolved": "26%"}, "mean bond length": {"bar": "missed, with an error in a change of 2.7% among films, against a bar of 2% and 22% for predicting no change", "least_change_taken_as_resolved": "4%"}, "mean coordination number": {"bar": "missed, with an error in a change of 13% (15% among films), against a bar of 10% and 69% for predicting no change", "least_change_taken_as_resolved": "17%"}}}, "known_limit": "In the comparison with measurements, five of nine films with much La or Zr had a calculated κ of 1.6 to 1.8 times the measured one, though two of LaLuO₃ had a third too little. So a rise in κ that comes from adding either may not be real.", "atoms_in_the_cell": {"Lu": 6, "O": 67, "Y": 4, "Zr": 26}, "density_g_per_cm3": 6.303, "youngs_modulus_gpa": 153.858, "mean_coordination": 6.667, "mean_bond_length_angstrom": 2.182, "formation_energy_ev_per_atom": -3.723, "static_dielectric_constant": 27.505, "refractive_index": 2.173, "tauc_gap_ev": 4.973, "bulk_modulus_gpa": 140.417, "shear_modulus_gpa": 58.396, "electronic_dielectric_constant": 4.564, "hse06_gap_between_levels_at_gamma_ev": 4.819, "failures": [], "structure_from_the_learned_potential": {"cubic_cell_side_angstrom": 10.876, "positions_angstrom": {"Lu": [[6.037, 1.504, 8.961], [10.774, 1.335, 6.052], [3.238, 7.349, 4.132], [6.896, 6.908, 6.858], [5.811, 5.521, 3.812], [4.89, 3.943, 6.95]], "O": [[6.45, 3.6, 8.509], [7.681, 5.517, 2.771], [5.372, 5.876, 8.01], [9.231, 2.884, 5.851], [10.549, 0.943, 0.172], [8.077, 5.688, 8.47], [7.026, 3.564, 0.391], [7.535, 8.785, 5.968], [4.793, 7.253, 2.621], [8.873, 3.248, 3.266], [0.052, 6.058, 9.655], [2.35, 5.347, 0.181], [1.589, 2.617, 6.451], [10.168, 5.567, 2.327], [3.624, 7.477, 9.772], [10.582, 3.46, 0.767], [1.508, 3.621, 9.168], [9.889, 10.323, 2.081], [4.773, 9.31, 0.79], [8.507, 5.846, 0.203], [0.602, 3.407, 3.528], [5.991, 6.846, 10.851], [10.077, 8.079, 3.185], [6.851, 10.862, 7.646], [4.146, 0.484, 6.105], [7.3, 8.218, 3.147], [4.299, 4.002, 4.686], [4.075, 2.566, 8.392], [0.506, 5.183, 5.82], [2.51, 7.989, 6.004], [7.558, 8.201, 8.671], [6.876, 0.32, 10.537], [5.072, 8.575, 7.421], [9.384, 10.237, 9.382], [1.77, 9.713, 8.344], [10.155, 4.03, 8.055], [4.752, 2.016, 0.245], [1.6, 7.229, 1.529], [10.854, 8.523, 10.562], [2.133, 9.067, 3.554], [7.795, 5.315, 5.728], [8.373, 8.478, 0.434], [7.016, 0.194, 4.808], [1.963, 9.762, 0.455], [1.699, 7.033, 8.114], [4.451, 10.755, 9.355], [2.938, 5.033, 6.906], [8.614, 2.304, 8.94], [9.991, 10.074, 6.173], [2.236, 1.203, 10.1], [1.568, 10.718, 5.826], [7.131, 10.622, 2.124], [2.546, 3.15, 1.476], [4.589, 9.467, 4.329], [4.714, 4.73, 2.111], [8.558, 1.74, 1.367], [2.823, 2.073, 4.141], [2.25, 5.49, 3.533], [4.359, 0.604, 2.376], [4.638, 4.691, 10.309], [6.215, 2.569, 3.126], [6.648, 2.804, 6.141], [9.611, 0.973, 4.154], [4.958, 6.642, 5.476], [10.061, 8.054, 7.781], [1.269, 0.397, 2.772], [0.291, 1.099, 8.29]], "Y": [[2.681, 0.992, 7.753], [9.656, 4.855, 4.505], [5.601, 8.825, 9.651], [8.744, 9.753, 4.111]], "Zr": [[2.111, 3.929, 5.029], [0.89, 8.855, 6.826], [10.497, 2.606, 9.548], [8.633, 7.166, 2.027], [3.147, 3.334, 10.337], [8.21, 3.778, 7.429], [3.703, 6.999, 7.467], [4.274, 6.262, 0.796], [9.239, 7.276, 9.635], [6.516, 1.6, 1.33], [5.684, 10.099, 6.094], [8.561, 9.669, 7.591], [2.89, 0.031, 4.282], [1.597, 7.268, 10.304], [1.183, 4.892, 1.917], [7.681, 2.08, 4.593], [0.774, 9.145, 2.134], [0.96, 5.097, 7.828], [0.617, 10.488, 9.855], [10.552, 1.616, 2.404], [5.64, 9.293, 2.59], [3.635, 0.145, 0.329], [4.115, 2.854, 2.827], [8.683, 10.574, 0.424], [8.698, 4.076, 1.43], [6.629, 5.118, 9.915]]}}, "structure_relaxed_by_dft": {"cubic_cell_side_angstrom": 10.85, "positions_angstrom": {"Lu": [[6.063, 1.513, 8.868], [10.733, 1.343, 6.053], [3.197, 7.334, 4.068], [6.853, 6.889, 6.836], [5.834, 5.519, 3.844], [4.902, 3.966, 6.93]], "O": [[6.434, 3.638, 8.526], [7.707, 5.498, 2.757], [5.346, 5.881, 8.038], [9.198, 2.919, 5.816], [10.5, 0.918, 0.145], [8.061, 5.69, 8.424], [6.992, 3.582, 0.381], [7.532, 8.744, 5.933], [4.85, 7.26, 2.653], [8.858, 3.232, 3.239], [0.02, 6.03, 9.601], [2.276, 5.287, 0.193], [1.554, 2.646, 6.472], [10.189, 5.558, 2.276], [3.603, 7.454, 9.712], [10.574, 3.418, 0.776], [1.478, 3.595, 9.142], [9.863, 10.315, 2.083], [4.746, 9.316, 0.794], [8.47, 5.845, 0.183], [0.589, 3.365, 3.531], [5.94, 6.887, 0.024], [10.099, 8.054, 3.146], [6.85, 10.8, 7.603], [4.148, 0.487, 6.096], [7.318, 8.213, 3.124], [4.32, 3.983, 4.699], [4.061, 2.599, 8.377], [0.471, 5.174, 5.798], [2.488, 7.94, 5.977], [7.521, 8.176, 8.638], [6.865, 0.329, 10.484], [5.049, 8.563, 7.396], [9.408, 10.071, 9.374], [1.769, 9.663, 8.327], [10.11, 3.987, 8.053], [4.743, 2.05, 0.257], [2.05, 7.34, 1.504], [0.041, 8.445, 10.682], [2.047, 9.065, 3.645], [7.63, 5.238, 5.645], [8.343, 8.461, 0.423], [6.975, 0.171, 4.741], [1.961, 9.85, 0.492], [1.681, 6.994, 8.093], [4.436, 10.768, 9.318], [2.924, 5.012, 6.879], [8.561, 2.23, 8.879], [9.967, 10.046, 6.137], [2.226, 1.219, 10.048], [1.574, 10.728, 5.848], [7.131, 10.614, 2.083], [2.544, 3.075, 1.469], [4.558, 9.441, 4.31], [4.667, 4.753, 2.142], [8.54, 1.765, 1.327], [2.822, 2.086, 4.154], [2.225, 5.439, 3.535], [4.347, 0.61, 2.39], [4.595, 4.732, 10.334], [6.209, 2.571, 3.115], [6.633, 2.666, 6.23], [9.547, 0.976, 4.155], [4.916, 6.624, 5.494], [10.039, 8.006, 7.73], [1.263, 0.401, 2.769], [0.264, 1.064, 8.268]], "Y": [[2.682, 0.993, 7.742], [9.604, 4.851, 4.477], [5.573, 8.824, 9.622], [8.748, 9.715, 4.095]], "Zr": [[2.127, 3.921, 5.04], [0.889, 8.827, 6.784], [10.471, 2.57, 9.527], [8.636, 7.154, 1.998], [3.144, 3.34, 10.291], [8.183, 3.759, 7.443], [3.679, 6.989, 7.447], [4.188, 6.327, 0.855], [9.222, 7.28, 9.6], [6.507, 1.614, 1.289], [5.663, 10.057, 6.054], [8.545, 9.627, 7.562], [2.879, 0.049, 4.276], [1.606, 7.175, 10.265], [1.179, 4.743, 1.937], [7.644, 2.069, 4.59], [0.822, 9.152, 2.118], [0.935, 5.06, 7.788], [0.644, 10.437, 9.838], [10.491, 1.605, 2.396], [5.64, 9.295, 2.582], [3.634, 0.186, 0.334], [4.118, 2.862, 2.824], [8.663, 10.54, 0.419], [8.674, 4.069, 1.406], [6.568, 5.169, 9.912]]}}, "run_times": ["melt and quench on the learned potential PET-MAD-S 1.6 (with VASP's single points, to correct its pressure), 6 runs (98 to 103 atoms): 7,264 to 11,682 s each on 4 vCPUs (AMD EPYC).", "r²SCAN+rVV10 relaxation in VASP, 6 runs (98 to 103 atoms): 405 to 1,722 s each on 16 vCPUs (AMD EPYC, Intel Xeon).", "r²SCAN response to a field in VASP, 4 runs (98 to 103 atoms): 1,251 to 2,973 s each on 16 vCPUs (AMD EPYC, Intel Xeon).", "r²SCAN+rVV10 force constants in VASP, 4 runs (98 to 103 atoms): 623 to 957 s each on 16 vCPUs (AMD EPYC, Intel Xeon).", "r²SCAN+rVV10 elastic constants in VASP, 6 runs (98 to 103 atoms): 1,071 to 1,890 s each on 16 vCPUs (AMD EPYC, Intel Xeon).", "HSE06 levels in VASP, 4 runs (98 to 103 atoms): 281 to 593 s each on 16 vCPUs (AMD EPYC, Intel Xeon).", "r²SCAN optical spectrum in VASP, 4 runs (98 to 103 atoms): 918 to 1,207 s each on 16 vCPUs (AMD EPYC, Intel Xeon)."]}